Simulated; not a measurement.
{"material": "amorphous C₅₆H₄₄ at 2.476 g/cm³", "family": "covalent amorphous films", "design": {"base": "C", "second": "H", "second_percent": 44, "third": null, "third_percent": 0, "fourth": null, "fourth_percent": 0, "packing": 103}, "nominal_atomic_percent": {"C": 56.0, "H": 44.0}, "method": "One cell of this glass, which learned potentials quenched from the melt and DFT then relaxed. One cell's values scatter about the glass's. Springs hindered gas molecules from forming while it was hot, and where there is Si they also hinder any O from bonding to C or H. The density is an input. So fast a quench leaves far more dangling bonds than a real film has, and the composition may really crystallise or unmix. VASP then calculated the cells in r²SCAN+rVV10 at one k-point, without spin. A learned potential proposes how the ions follow a strain or a field, and directions in which it slides are pinned. That can leave one cell's modulus a fifth too high. The moduli are Voigt's averages, an upper bound. Neighbours are counted within 0.4 Å of the sum of their covalent radii but not across four-membered rings, and their means are over the atoms other than hydrogen. The mean bond length averages each kind of bond's median, and leaves out bonds to hydrogen. The formation energy is from the elements' crystals and molecules, with no correction. The electrons' responses are plain r²SCAN's. The spectrum is of independent electrons on a finer mesh, with the empty bands raised by HSE06's shift. The index is at 633 nm, from ε∞ in a finite field, with that spectrum's dispersion.", "check_against_measurements": {"summary": "Against measurements on deposited films, at their measured densities, this method's mean error, and its root-mean-square error in a change, were: Young's modulus 15% high and 31% (9 cases, and 4 with no value); index 31% high and 76% (10 cases, and 7 with no value); dielectric constant κ 4% low and 23% (13 cases, and 1 with no value). Over amorphous materials of all sorts, they were 1% high and 2% for 50 bond lengths, and 1% high and 13% for 53 coordination numbers. The index did no better than predicting no change. No formation energy or thermal conductivity was compared.", "properties": {"Young's modulus": {"bar": "missed, with an error in a change of 31%, against a bar of 22% and 143% for predicting no change", "least_change_taken_as_resolved": "37%"}, "dielectric constant κ": {"bar": "missed, with an error in a change of 23%, against a bar of 15% and 40% for predicting no change", "least_change_taken_as_resolved": "27%"}, "mean bond length": {"bar": "missed, with an error in a change of 2.7% among films, against a bar of 2% and 22% for predicting no change", "least_change_taken_as_resolved": "4%"}, "mean coordination number": {"bar": "missed, with an error in a change of 13% (15% among films), against a bar of 10% and 69% for predicting no change", "least_change_taken_as_resolved": "17%"}}, "failed": {"refractive index": "an error in a change of 76%, against a bar of 3.5% and 18% for predicting no change"}}, "atoms_in_the_cell": {"C": 82, "H": 64}, "density_g_per_cm3": 2.476, "youngs_modulus_gpa": 407.918, "mean_coordination": 3.902, "mean_bond_length_angstrom": 1.511, "formation_energy_ev_per_atom": 0.234, "pressure_gpa": 28.601, "bulk_modulus_gpa": 264.4, "shear_modulus_gpa": 164.104, "hse06_gap_between_levels_at_gamma_ev": 0.252, "failures": ["It gave no response to a field. Its gap in r²SCAN is under 0.25 eV, which is too narrow for a finite field."], "structure_from_the_learned_potential": {"cubic_cell_side_angstrom": 8.895, "positions_angstrom": {"C": [[4.524, 1.324, 3.542], [5.051, 7.173, 0.498], [7.125, 5.837, 2.912], [4.381, 7.11, 5.631], [6.561, 2.852, 6.444], [1.852, 0.459, 6.521], [0.661, 2.794, 8.554], [4.894, 7.723, 7.979], [0.838, 7.213, 7.087], [7.22, 3.162, 0.354], [1.707, 8.413, 5.292], [4.746, 8.318, 1.404], [1.806, 4.315, 6.982], [0.047, 4.376, 1.552], [1.57, 8.85, 8.882], [1.76, 2.908, 7.467], [8.489, 0.021, 6.935], [4.054, 6.087, 0.786], [0.103, 2.271, 5.911], [6.683, 4.507, 2.441], [2.957, 1.137, 3.848], [3.157, 3.61, 3.225], [8.215, 4.802, 7.818], [5.189, 1.764, 2.166], [8.427, 5.629, 3.621], [0.714, 2.4, 2.174], [0.636, 7.529, 1.869], [4.962, 8.784, 3.868], [6.362, 8.494, 4.273], [4.173, 2.92, 6.981], [8.247, 7.456, 6.92], [5.704, 0.56, 1.446], [1.871, 5.634, 2.883], [6.004, 5.786, 7.047], [4.273, 5.413, 2.121], [3.158, 6.843, 6.542], [7.054, 5.714, 8.123], [6.292, 2.164, 5.113], [2.536, 2.187, 5.014], [7.634, 4.106, 1.396], [2.813, 8.128, 2.897], [1.008, 3.362, 1.012], [2.989, 4.83, 2.52], [4.112, 8.47, 5.027], [0.536, 4.815, 2.867], [4.517, 6.17, 4.468], [2.112, 3.381, 4.231], [8.112, 4.968, 4.881], [8.793, 2.284, 4.499], [3.939, 2.148, 5.665], [7.309, 0.469, 3.574], [0.794, 3.24, 3.492], [7.039, 0.266, 2.093], [1.779, 7.05, 5.953], [4.204, 0.66, 6.044], [7.635, 7.081, 8.215], [7.89, 2.389, 6.937], [7.402, 1.937, 4.077], [1.997, 7.012, 2.188], [3.231, 0.331, 7.065], [4.926, 2.407, 4.507], [2.479, 0.701, 2.481], [7.58, 0.968, 7.501], [2.795, 8.609, 4.354], [3.123, 2.866, 8.053], [5.491, 2.567, 7.566], [3.403, 7.875, 7.656], [1.079, 0.944, 2.202], [4.615, 4.763, 4.775], [4.334, 7.905, 2.769], [0.662, 8.836, 1.135], [4.589, 3.714, 3.728], [1.507, 1.942, 6.244], [5.213, 4.198, 2.336], [5.375, 7.045, 6.78], [2.581, 7.816, 8.833], [4.481, 6.502, 3.172], [8.205, 3.317, 8.103], [0.964, 8.704, 7.487], [2.636, 6.689, 0.82], [4.914, 3.039, 1.342], [5.753, 3.27, 0.024]], "H": [[0.124, 6.728, 1.355], [7.547, 0.937, 8.575], [2.015, 5.852, 3.948], [6.419, 6.154, 3.643], [8.536, 2.318, 2.089], [3.095, 2.758, 2.559], [3.286, 2.103, 8.799], [3.828, 8.726, 0.918], [5.442, 1.522, 7.808], [5.518, 4.303, 8.745], [2.051, 0.926, 8.886], [6.025, 6.814, 0.75], [2.696, 4.454, 6.412], [7.151, 6.56, 2.11], [8.416, 7.067, 0.053], [7.347, 8.167, 1.82], [1.045, 6.537, 7.894], [2.02, 3.77, 1.08], [4.261, 3.965, 6.761], [0.535, 1.44, 4.236], [7.355, 2.173, 0.77], [4.064, 5.347, 8.887], [5.177, 5.103, 7.268], [0.094, 4.512, 5.283], [0.096, 7.698, 2.783], [5.251, 8.749, 8.062], [8.597, 0.124, 0.713], [6.6, 3.911, 6.357], [6.636, 5.448, 0.181], [3.09, 1.117, 1.686], [8.618, 0.381, 5.908], [6.612, 0.643, 7.159], [5.188, 0.575, 6.458], [8.276, 0.026, 3.781], [5.493, 4.551, 5.343], [6.957, 3.909, 3.294], [3.882, 3.147, 1.104], [6.104, 2.12, 2.595], [7.743, 5.715, 5.54], [6.204, 1.16, 5.472], [6.944, 7.842, 8.522], [5.918, 0.836, 0.425], [7.701, 0.957, 1.615], [7.729, 7.112, 6.043], [1.975, 5.878, 0.459], [1.002, 4.64, 6.375], [0.566, 0.568, 3.069], [1.491, 6.245, 5.293], [7.381, 4.186, 4.789], [0.112, 5.195, 8.442], [2.013, 4.262, 4.843], [0.737, 8.517, 4.816], [8.86, 6.578, 3.916], [6.414, 5.425, 6.133], [1.879, 4.962, 7.845], [3.278, 5.876, 6.996], [3.401, 0.964, 7.904], [8.5, 5.01, 6.825], [3.786, 4.553, 5.426], [6.625, 7.49, 4.023], [7.244, 2.55, 3.213], [6.465, 8.502, 5.357], [0.472, 1.749, 8.71], [3.23, 3.792, 8.608]]}}, "structure_relaxed_by_dft": {"cubic_cell_side_angstrom": 8.895, "positions_angstrom": {"C": [[4.53, 1.341, 3.539], [5.054, 7.201, 0.484], [7.137, 5.841, 2.916], [4.402, 7.129, 5.633], [6.565, 2.87, 6.452], [1.835, 0.44, 6.498], [0.662, 2.772, 8.558], [4.901, 7.746, 7.968], [0.825, 7.189, 7.064], [7.23, 3.149, 0.369], [1.699, 8.393, 5.268], [4.761, 8.348, 1.388], [1.799, 4.307, 7.001], [0.056, 4.393, 1.544], [1.568, 8.829, 8.855], [1.76, 2.892, 7.472], [8.472, 0.004, 6.922], [4.071, 6.106, 0.778], [0.114, 2.32, 5.913], [6.693, 4.504, 2.45], [2.948, 1.149, 3.85], [3.152, 3.613, 3.213], [8.213, 4.793, 7.834], [5.202, 1.771, 2.165], [8.436, 5.638, 3.63], [0.696, 2.392, 2.172], [0.645, 7.523, 1.859], [4.97, 8.801, 3.868], [6.368, 8.5, 4.3], [4.174, 2.923, 6.989], [8.229, 7.442, 6.904], [5.746, 0.563, 1.459], [1.883, 5.649, 2.892], [5.978, 5.772, 7.079], [4.284, 5.429, 2.116], [3.153, 6.835, 6.529], [7.054, 5.716, 8.143], [6.293, 2.193, 5.109], [2.535, 2.199, 5.014], [7.643, 4.107, 1.403], [2.827, 8.15, 2.88], [1.003, 3.347, 1.016], [2.979, 4.838, 2.474], [4.114, 8.48, 5.022], [0.542, 4.806, 2.871], [4.518, 6.193, 4.464], [2.114, 3.392, 4.226], [8.104, 4.983, 4.893], [8.803, 2.307, 4.487], [3.942, 2.155, 5.664], [7.329, 0.457, 3.605], [0.793, 3.242, 3.49], [7.068, 0.26, 2.122], [1.774, 7.031, 5.932], [4.193, 0.671, 6.04], [7.633, 7.082, 8.211], [7.885, 2.382, 6.944], [7.41, 1.938, 4.086], [2.012, 7.023, 2.185], [3.212, 0.312, 7.047], [4.926, 2.428, 4.503], [2.474, 0.72, 2.476], [7.569, 0.969, 7.488], [2.796, 8.621, 4.345], [3.125, 2.856, 8.065], [5.494, 2.582, 7.573], [3.39, 7.848, 7.621], [1.069, 0.933, 2.191], [4.599, 4.781, 4.775], [4.347, 7.932, 2.762], [0.663, 8.822, 1.116], [4.575, 3.733, 3.723], [1.516, 1.936, 6.234], [5.216, 4.208, 2.339], [5.423, 7.083, 6.774], [2.56, 7.761, 8.794], [4.484, 6.521, 3.166], [8.209, 3.298, 8.114], [0.954, 8.68, 7.473], [2.641, 6.667, 0.81], [4.923, 3.047, 1.343], [5.762, 3.278, 0.035]], "H": [[0.152, 6.704, 1.346], [7.547, 0.945, 8.564], [2.023, 5.857, 3.953], [6.427, 6.164, 3.641], [8.518, 2.313, 2.091], [3.091, 2.77, 2.542], [3.293, 2.092, 8.815], [3.887, 8.804, 0.91], [5.447, 1.533, 7.813], [5.548, 4.316, 8.761], [2.072, 0.889, 8.891], [6.031, 6.842, 0.736], [2.68, 4.445, 6.418], [7.168, 6.551, 2.099], [8.411, 7.106, 0.054], [7.369, 8.157, 1.847], [1.031, 6.49, 7.849], [2.019, 3.739, 1.075], [4.249, 3.967, 6.766], [0.52, 1.444, 4.245], [7.357, 2.161, 0.796], [4.089, 5.359, 8.88], [5.172, 5.074, 7.314], [0.052, 4.463, 5.298], [0.087, 7.688, 2.763], [5.203, 8.79, 8.054], [8.594, 0.097, 0.696], [6.632, 3.932, 6.382], [6.658, 5.462, 0.219], [3.068, 1.155, 1.671], [8.595, 0.333, 5.894], [6.597, 0.641, 7.162], [5.168, 0.581, 6.472], [8.292, 0.002, 3.814], [5.46, 4.578, 5.375], [6.969, 3.898, 3.299], [3.894, 3.163, 1.092], [6.104, 2.138, 2.601], [7.765, 5.743, 5.556], [6.185, 1.193, 5.47], [6.928, 7.842, 8.492], [5.982, 0.838, 0.439], [7.741, 0.945, 1.653], [7.674, 7.11, 6.043], [2.018, 5.774, 0.55], [0.993, 4.635, 6.398], [0.558, 0.553, 3.052], [1.488, 6.22, 5.277], [7.333, 4.239, 4.781], [0.12, 5.182, 8.44], [1.994, 4.268, 4.842], [0.728, 8.483, 4.785], [8.88, 6.589, 3.911], [6.409, 5.423, 6.17], [1.88, 4.945, 7.87], [3.285, 5.858, 6.955], [3.367, 0.948, 7.882], [8.478, 4.991, 6.832], [3.754, 4.58, 5.413], [6.625, 7.489, 4.062], [7.255, 2.519, 3.203], [6.45, 8.5, 5.388], [0.473, 1.723, 8.71], [3.229, 3.787, 8.618]]}}, "run_times": ["melt and quenches on learned NEPs in LAMMPS, and an anneal on PET-MAD-S 1.6, 6 runs (145 to 146 atoms): 8,382 to 11,953 s each on 4 vCPUs (AMD EPYC).", "r²SCAN+rVV10 relaxation in VASP, 6 runs (145 to 146 atoms): 298 to 748 s each on 16 vCPUs (AMD EPYC, Intel Xeon).", "r²SCAN response to a field in VASP, 2 runs (145 to 146 atoms): 706 to 1,616 s each on 16 vCPUs (AMD EPYC).", "r²SCAN+rVV10 force constants in VASP, 2 runs (145 to 146 atoms): 509 to 1,558 s each on 16 vCPUs (AMD EPYC, Intel Xeon).", "r²SCAN+rVV10 elastic constants in VASP, 6 runs (145 to 146 atoms): 541 to 1,722 s each on 16 vCPUs (AMD EPYC, Intel Xeon).", "HSE06 levels in VASP, 4 runs (145 to 146 atoms): 70 to 823 s each on 16 vCPUs (AMD EPYC).", "r²SCAN optical spectrum in VASP, 4 runs (145 to 146 atoms): 445 to 748 s each on 16 vCPUs (AMD EPYC, Intel Xeon).", "r²SCAN response to a field in VASP, with no result, 2 runs: 76 to 250 s each on 16 vCPUs (AMD EPYC)."]}